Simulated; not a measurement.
{"formula": "MnCo2", "space_group": "I4/mmm", "property": "electric field gradients and quadrupole couplings", "method": {"name": "r²SCAN", "program": "dft", "known_error": "In our tests on 74 crystals, none a known magnet or with a U, 83 quadrupole couplings lay typically 10% from the measured ones, but small ones can be far off, and in four salts with nearly degenerate d orbitals Fe's Mössbauer splittings were mostly 1.6 to 3 times too large."}, "notes": ["The gradients are for atoms at rest. Vzz is the tensor's principal value of largest size. A coupling is the size of eQVzz/h, for the isotope's tabulated quadrupole moment Q (Stone, IAEA, INDC(NDS)-0833, 2021).", "The gradients are those of the magnetic state, whose order, uneven filling of the orbitals or slight distortion can give a site a gradient or an asymmetry that the structure's symmetry forbids. Where it makes a site's atoms differ, the largest is given. An NQR line leaves out the hyperfine field of that order, which would split it.", "The remaining notes are on the crystal's structure and ground state.", "r²SCAN puts the magnetic metals Cr, Fe and Co too low in energy beside many of their compounds, so one that has been made can seem unstable, most of all where that element is among its competing phases.", "r²SCAN can give a metal moments that are too large, or that the real one lacks, and can choose the wrong order.", "r²SCAN's large moments on Mn made several metals' volumes over 5% too large in our tests."], "caution": "Some of these results are doubtful; see the notes after them.", "structure": {"cell": {"a": 2.853, "c": 8.674}, "sites": [["Mn", "2a", 0, 0, 0], ["Co", "4e", 0, 0, 0.3243]], "relaxed_in": "r²SCAN", "starting_structure": "a calculated one from the Alexandria database"}, "values": {"sites": {"Mn": {"Vzz_1e21_V_per_m2": 0.2, "asymmetry": 0.0, "isotope": "55Mn", "quadrupole_coupling_size_MHz": 1.58, "highest_NQR_line_MHz": 0.473}, "Co": {"Vzz_1e21_V_per_m2": -1.21, "asymmetry": 0.0, "Vzz_axis": "along c", "isotope": "59Co", "quadrupole_coupling_size_MHz": 12.3, "highest_NQR_line_MHz": 2.63}}}, "ground_state": {"method": "r²SCAN", "program": "dft", "energy_above_hull_meV_per_atom": 13, "magnetic_order": "ferromagnetic"}, "notes_on_the_results": {"notes": ["By Löwdin's projections, Co's d orbitals hold 7.75 electrons, and dxy + dx²−y² − (dxz + dyz)/2 − dz² is −0.06, with z along the axis of Vzz. These counts move charge from anions to cations, so they compare only between sites with like neighbours, and to about 0.03 electron. A positive imbalance makes Vzz more positive, but uneven p orbitals, which aren't counted, often outweigh it.", "At Mn, a coarser mesh of k-points may change the gradient by up to a quarter, or by 0.04 × 10²¹ V/m² where it is small.", "The remaining notes are on the crystal's structure and ground state.", "The crystal's relaxation moved far from the starting structure.", "The crystal's relaxation began in space group Immm with 3 atoms in the primitive cell, and ended within 0.03 Å of the higher symmetry of space group I4/mmm.", "The crystal lies 13 meV per atom above another structure of this formula, one from our own calculations in space group Cmmm."]}, "run_times": {"this_property": ["r²SCAN single point with electric field gradients, 2 runs (3 atoms, spin-polarised): 29 s (11,979 k-points) and 66 s (30,375 k-points) on 16 vCPUs (AMD EPYC).", "r²SCAN single point (3 atoms, 6,561 k-points, spin-polarised): 81 s on 4 vCPUs (AMD EPYC).", "Together these used 31 vCPU-minutes."]}}